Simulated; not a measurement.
{"formula": "EuRh2", "space_group": "Fd-3m", "property": "surface energy and work function", "of": {"face": "(1 1 1)", "terminations": ["Rh, with Eu at 0.55 Å beneath it as cut", "Eu, with 3 Rh at 1.64 Å beneath it as cut"]}, "method": {"name": "r²SCAN on a slab", "program": "dft", "known_error": "In our r²SCAN tests on four faces of Fe and Ni, work functions were 0.25 to 1.0 eV too low, and Fe's mean surface energy matched measurement; other magnets' are untested."}, "notes": ["The slab was started in the crystal's magnetic order, and no other was tried at the face.", "The surface stress is rough: in our test on one face of a metal, it went from 0.8 to 1.9 N/m with the mesh and the thickness.", "The moments are sizes, for each element's outermost atoms, however deep those lie. Each is within a sphere whose radius is about 0.4 of its atom's shortest bond, so a change in that bond at the face changes the value by that alone.", "The cut breaks 36.1 Eu–Rh (3.15 Å), 12.0 Eu–Eu (3.29 Å) and 12.0 Rh–Rh (2.68 Å) bonds per nm², for the two new faces together.", "The slab's two sides differ, so its energy and stress are their means, and any pair of numbers is in the order of the terminations.", "The slab is bare and stoichiometric. A learned potential (PET-OMat) chose its cut and starting positions, from which r²SCAN relaxed it, with its middle held. A reconstruction may have been missed, and no other thickness was tried.", "The remaining notes are on the crystal's structure and ground state.", "r²SCAN puts Eu's filled 4f levels too high, which narrows the gap of a compound of divalent Eu or closes it, and its volume can be 5% too small. It also binds trivalent Eu too weakly, by about 0.6 eV for each Eu atom beyond its usual error, in our test against measurement.", "r²SCAN can give a metal moments that are too large, or that the real one lacks, and can choose the wrong order."], "structure": {"origin_choice": 2, "cell": {"a": 7.591}, "sites": [["Eu", "8a", 0.125, 0.125, 0.125], ["Rh", "16d", 0.5, 0.5, 0.5]], "relaxed_in": "r²SCAN", "starting_structure": "a measured one from the Crystallography Open Database", "slab": {"atoms": 18, "thickness_A": 13.1, "surface_cell": {"a": 5.37, "b": 5.37, "gamma": 120.0}}}, "values": {"mean_surface_energy_J_per_m2": 1.53, "work_function_eV": [2.95, 1.95], "mean_tensile_surface_stress_averaged_over_directions_N_per_m": 2.5, "outer_atoms_move_out_from_slab_middle_A": [{"Rh": -0.19}, {"Eu": -0.08}], "moment_within_spheres_of_topmost_atoms_μB": [{"Rh": 0.54, "Eu": 6.79}, {"Rh": 0.58, "Eu": 6.88}], "their_moment_within_spheres_in_the_crystal_μB": [{"Rh": 0.37, "Eu": 6.71}, {"Rh": 0.37, "Eu": 6.71}]}, "ground_state": {"method": "r²SCAN", "program": "dft", "energy_above_hull_meV_per_atom": 0, "magnetic_order": "ferromagnetic"}, "notes_on_the_results": {"notes": ["Another cut of this face gives 1.52 J/m²."]}, "run_times": {"this_property": ["The learned potential PET-OMat, first guess at the structure, which DFT may not use (6 atoms): 11 s on 4 vCPUs (Intel Xeon).", "The learned potential PET-OMat, screening and relaxations of candidate slabs, 3 runs (at most 96 atoms): from 45 s (1 face) to 81 s (7 faces) on 16 vCPUs, summing to 3.2 min.", "r²SCAN relaxation in a fixed cell, 6 runs (spin-polarised, cell with vacuum): from 32 s (18 atoms, 49 k-points, 5 steps) to 6.9 min (60 atoms, 16 k-points, 5 steps) on 16 vCPUs (AMD EPYC), summing to 16 min.", "r²SCAN single point, 10 runs (spin-polarised): from 76 s (18 atoms, 121 k-points, cell with vacuum) to 7.3 min (60 atoms, 36 k-points, cell with vacuum) on 16 vCPUs, summing to 30 min.", "r²SCAN single point, 2 runs (6 atoms, spin-polarised): 1.9 min (1,815 k-points) and 3.4 min (1,914 k-points) on 4 vCPUs (AMD EPYC).", "Together these used 13 vCPU-hours.", "These runs were for 6 cuts of its faces together."]}}